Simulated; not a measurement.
{"formula": "Ba3Sc2O6", "space_group": "I4/mmm", "property": "orbital make-up of the electronic states", "method": {"name": "r²SCAN, with Löwdin's projections of the states", "program": "our DFT code", "known_error": "In our tests on 61 crystals, our DFT code and VASP agreed within 0.05 eV on a centre and 1 point on a share nine times in ten, but another choice of orbitals often changes a share by 10 to 60% of itself, and typically moves a centre by 0.1 eV, or by 0.3 for an early metal's d and 0.7 for a metal's p."}, "notes": ["Our DFT code projects the states on free atoms' orbitals, made orthogonal by Löwdin's method, and our own script averages over energy, so counts and shares are approximate.", "A shell's centre is the mean energy of the middle 80% of its filled states, over all its element's atoms, and its marks are the means around their 10% and 90% points. Its count includes its share of the bonds, so a formally empty shell has one too.", "What a shell has below the lowest energy that is counted, as in the 2s bands of N, O and F, is left out, so its count can be short.", "Energies are from the valence-band top, and states are counted down to −12 eV, or −17 for Ba 5p. A shell may have gaps between its marks, so its centre is a mean and needn't be a level. Weight in a distant band can pull a mark far out, and the centre too.", "The shares of the highest filled and the lowest empty state are means over any states that are degenerate with them. Those within 0.3 eV can differ, since a flatter band nearby can outweigh that state.", "The rest of the states lies in shells that aren't named, such as most elements' outer s, or in no orbital, as between the atoms. Most metals' empty p shells aren't projected on, so their neighbours' counts and shares take in part of that weight.", "The empty d shell of Ba is projected on for the shares, and not for the counts.", "The d shells of Ba and Sc are wide enough to take in part of the neighbours' states, so their weight in the filled states can be too high.", "These states are calculated without spin–orbit coupling, which would split Ba 5p.", "The remaining notes are on the crystal's structure and ground state.", "The gap in r²SCAN is typically 20 to 30% too narrow, by our tests."], "values": {"filled_shells": {"Ba 5p": {"electrons_per_atom": 5.9, "centre_eV": -10.95, "lower_mark_eV": -11.4, "upper_mark_eV": -9.8}, "Sc 3d": {"electrons_per_atom": 1.3, "centre_eV": -2.1, "lower_mark_eV": -3.9, "upper_mark_eV": -1.3}, "O 2p": {"electrons_per_atom": 5.2, "centre_eV": -1.66, "lower_mark_eV": -2.7, "upper_mark_eV": -0.7}}, "shares_within_0.3_eV_of_the_valence_band_top_percent": {"O 2p": 95, "Ba 5d": 2, "the rest": 2}, "shares_within_0.3_eV_of_the_conduction_band_bottom_percent": {"Ba 5d": 61, "Sc 3d": 26, "O 2p": 9, "the rest": 4}, "shares_of_the_highest_filled_state_percent": {"O 2p": 98, "Ba 5d": 1, "the rest": 1}, "shares_of_the_lowest_empty_state_percent": {"Ba 5d": 63, "Sc 3d": 25, "O 2p": 8, "the rest": 3}}, "structure": {"cell": {"a": 4.15, "c": 21.412}, "sites": [["Ba", "2a", 0, 0, 0], ["Ba", "4e", 0, 0, 0.1817], ["Sc", "4e", 0, 0, 0.3971], ["O", "4e", 0, 0, 0.3058], ["O", "8g", 0, 0.5, 0.0856]], "relaxed_in": "r²SCAN", "starting_structure": "a calculated one, made by putting other elements into a structure from the Materials Project or the Crystallography Open Database and relaxing it with the learned potential PET-OMat"}, "ground_state": {"method": "r²SCAN", "program": "our DFT code", "energy_above_hull_meV_per_atom": 0, "magnetic_order": "none"}, "notes_on_the_results": {"notes": ["The highest energy at which Ba 5p holds most of the states is −10.12 eV, and the next band begins 6.65 eV above that."]}, "run_times": {"this_property": ["Our DFT code, r²SCAN single point with density of states, 2 runs (11 atoms, 6×6×6 k-mesh, 14×14×14 k-mesh for the density of states): 19 to 26 s each on 16 vCPUs.", "Of these, the runs added for the analysis of the shells used 5.1 vCPU-minutes.", "Of these, the runs added for the analysis of the band edges used 6.9 vCPU-minutes."]}}